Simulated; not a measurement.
{"formula": "Pr2SnS5", "space_group": "Pbam", "property": "electric field gradients and quadrupole couplings", "method": {"name": "r²SCAN", "program": "our DFT code", "known_error": "In our tests on 74 crystals, 83 quadrupole couplings of various elements lay typically 10% from the measured ones, and within 25% four times in five, though small ones can be far off."}, "notes": ["The gradients are for atoms at rest. Vzz is the tensor's principal value of largest size. A coupling is the size of eQVzz/h, for the isotope's tabulated quadrupole moment Q (Stone, IAEA, INDC(NDS)-0833, 2021). A site's number counts its element's sites in the structure's order.", "Spin–orbit coupling is left out, which can move the gradients at and beside Sn. In our tests it moved some heavy elements' by next to nothing, and Bi's in Bi₂Se₃ by over half.", "Any hyperfine field from the 4f moments of Pr is left out.", "The remaining notes are on the crystal's structure and ground state.", "Pr is calculated as trivalent, with its 4f electrons held in the core, so their moment and levels are left out. Its PAW file is pslibrary's, regenerated with an added f projector that was set by agreement with VASP.", "The ground state's values with spin–orbit coupling are our DFT code's without it, plus the changes that VASP finds in r²SCAN, since our DFT code can't add it with our PAW files that hold 4f electrons in the core."], "caution": "Some of these results are doubtful; see the notes after them.", "values": {"sites": {"Pr": {"Vzz_1e21_V_per_m2": null}, "Sn": {"Vzz_1e21_V_per_m2": 3.7, "asymmetry": 0.2}, "S1": {"Vzz_1e21_V_per_m2": -5.64, "asymmetry": 0.32, "Vzz_axis": "at 89° to its shortest bond (to Pr)", "isotope": "33S", "quadrupole_coupling_size_MHz": 9.47, "highest_NQR_line_MHz": 4.81}, "S2": {"Vzz_1e21_V_per_m2": -8.63, "asymmetry": 0.97, "isotope": "33S", "quadrupole_coupling_size_MHz": 14.5, "highest_NQR_line_MHz": 8.3}, "S3": {"Vzz_1e21_V_per_m2": 5.83, "asymmetry": 0.2, "Vzz_axis": "towards a neighbouring Sn", "isotope": "33S", "quadrupole_coupling_size_MHz": 9.78, "highest_NQR_line_MHz": 4.92}}}, "structure": {"cell": {"a": 7.935, "b": 11.381, "c": 3.97}, "sites": [["Pr", "4g", 0.0603, 0.3293, 0], ["Sn", "2b", 0, 0, 0.5], ["S", "2d", 0, 0.5, 0.5], ["S", "4g", 0.1811, 0.0776, 0], ["S", "4h", 0.1532, 0.8017, 0.5]], "relaxed_in": "r²SCAN", "starting_structure": "a measured one from the Crystallography Open Database"}, "ground_state": {"method": "r²SCAN", "program": "our DFT code", "energy_above_hull_meV_per_atom": 0, "magnetic_order_without_4f_moments": "none"}, "notes_on_the_results": {"notes": ["In 10²¹ V/m², Vzz comes out as +8.47 (asymmetry 0.08) at Pr. That isn't given as a value, since the 4f electrons are frozen as a round shell, which leaves out their own gradient.", "By Löwdin's projections, S1's p orbital along the axis of Vzz holds 1.71 electrons, and the two across it 1.53 each on average; S2's p orbital along the axis of Vzz holds 1.71 electrons, and the two across it 1.48 each on average; S3's p orbital along the axis of Vzz holds 1.47 electrons, and the two across it 1.64 each on average. These counts move charge from anions to cations, so they compare only between sites with like neighbours, and to about 0.03 electron. In our tests such counts followed large changes of a gradient, but not always those of about 10%.", "Where the asymmetry is near 1, Vzz's sign and axis say little.", "The remaining notes are on the crystal's structure and ground state.", "The ground state's band edges weren't searched for again with spin–orbit coupling, so its gap with that may be too wide.", "In r²SCAN, a gap as narrow as this crystal's is often half the real one, or less."]}, "run_times": {"this_property": ["Our DFT code, r²SCAN single point with electric field gradients (16 atoms, 120 k-points): 16 s on 4 vCPUs (AMD EPYC).", "Our DFT code, r²SCAN single point (16 atoms, 120 k-points): 19 s on 4 vCPUs (AMD EPYC).", "Together these used 2.3 vCPU-minutes."]}}